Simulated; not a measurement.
{"formula": "Ag2GaBO4", "space_group": "I-4", "property": "point defect", "of": {"defect": "Ga on Ag's site", "site": ["Ag", "2a", 0, 0, 0]}, "method": {"name": "HSE06 supercell at one k-point, with the atoms held where r²SCAN left them after a search in PBEsol, and corrected for its size", "program": "VASP 6.6.1, with our DFT code for the band gap and the permittivities, and pydefect 0.10.1 for the correction", "known_error": "This sort of defect wasn't checked systematically, but donors' levels deeper than 0.1 eV were 0.3 eV from measured ones on average, and anion vacancies' 0.5 eV."}, "notes": ["Only the nearest neighbours are listed, so longer bonds may be left out.", "A shallow level's depth isn't the hybrid's own, since the model takes its mass and permittivity from the study in r²SCAN.", "The remaining notes are on the crystal's structure and ground state.", "r²SCAN puts Cu's and Ag's filled d levels too high, so such a compound's gap is typically 0.8 to 1.5 eV too narrow, and can close."], "caution": "Some of these results are doubtful; see the notes after them.", "values": {"host_band_gap_eV": 2.07, "stable_charges": [2, 1, 0], "further_charges_may_be_stable": true, "transition_levels": [{"charges": "+2/+1", "above_valence_band_eV": 1.93, "below_conduction_band_eV": 0.14, "kind": "shallow donor"}, {"charges": "+1/0", "above_valence_band_eV": 2.04, "below_conduction_band_eV": 0.04, "kind": "shallow donor"}]}, "structure": {"cell": {"a": 4.894, "c": 7.507}, "sites": [["Ag", "2a", 0, 0, 0], ["Ag", "2c", 0, 0.5, 0.25], ["Ga", "2b", 0, 0, 0.5], ["B", "2d", 0, 0.5, 0.75], ["O", "8g", 0.1277, 0.2842, 0.6385]], "relaxed_in": "r²SCAN", "starting_structure": "a calculated one from the Alexandria database"}, "ground_state": {"method": "r²SCAN", "program": "our DFT code", "energy_above_hull_meV_per_atom": 77, "magnetic_order": "none"}, "notes_on_the_results": {"notes": ["Charges from +2 to 0 were calculated, in a supercell of 64 atoms whose images lie 9.8 Å apart. There, at one mean-value k-point, away from Γ, VASP relaxed eight defect structures with PBEsol, and then, with r²SCAN, the best at each charge that the defect held. A relaxation stops, often at its first step in the second functional, once it is predicted to gain under 4 meV more in the first or 8 meV in the second, and that gain is counted. One that runs out of steps may have up to 50 meV left. The size correction (after Kumagai and Oba) uses a static permittivity of 10.7 to 11.7 by axis. Of two sites it is on the one that is lowest at a charge of +2, by 0.77 eV in PBEsol. Its other charges were started only there, and on another site its levels may differ.", "VASP then ran HSE06 on two of the defect's structures and on the perfect cell, with the atoms held. Those are the states that were stable in r²SCAN or might become so, and the hybrid hasn't tested any other charge. The valence-band top is the perfect cell's highest level, moved by r²SCAN's step from its k-point to the true top, and the gap of 2.1 eV is HSE06's by our DFT code.", "As the Fermi level rises through the gap, the defect's charge goes from +2 to +1, then 0. (+2/+1) is shallow: no deeper state of its electron was found, and a hydrogen-like model with a calculated band mass of 0.32 free-electron masses binds it by roughly 0.14 eV. (+1/0) is shallow: no deeper state of its electron was found, and a hydrogen-like model with a calculated band mass of 0.32 free-electron masses binds it by roughly 0.036 eV. No negative state was found to be stable in the gap.", "Counting from the valence-band top, the study from r²SCAN's energies, in the same gap, has (+2/+1) shallow, about 0.14 eV from the conduction-band bottom by a hydrogen-like model; (+1/0) shallow, about 0.036 eV from the conduction-band bottom by a hydrogen-like model.", "At a charge of +2, it has 4 O at 1.97 Å, where Ag had 4 O at 2.35 Å.", "No run was made at a negative charge, since the search stops where PBEsol shows no level of the defect's own for more electrons, so such a state isn't ruled out."]}, "run_times": {"this_property": ["Our DFT code, r²SCAN single point (8 atoms, 5×5×5 k-mesh): 5 s on 4 vCPUs (Intel Xeon 6975P-C).", "Our DFT code, HSE06 single point with band energies (8 atoms, 6×6×6 k-mesh, bands at 2 k-points): 30 s on 16 vCPUs (AMD EPYC).", "Our DFT code, r²SCAN single point with band energies (8 atoms, 6×6×6 k-mesh, bands at 4 k-points): 11 s on 4 vCPUs (Intel Xeon Platinum 8175M).", "Our DFT code, r²SCAN DFPT Γ-point phonons, permittivity and Born charges with their ground state (8 atoms, 245 k-points, further k-points of its own for the field's response): 1.9 min on 4 vCPUs (Intel Xeon 6975P-C).", "pydefect, finite-size charge corrections, 8 runs: 1 to 3 s each on 4 vCPUs, summing to 17 s.", "Its runs, timed or not, include those on the perfect crystal, and the semilocal search for the defect's structures."]}}